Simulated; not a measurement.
{"subject": "Diffusion of one Zr adatom on monolayer 1T-HfS₂", "series": ["Adatoms on monolayer 1T-HfS₂, in which the adatom changes", "Zr adatoms on free-standing monolayers, in which the monolayer changes"], "substrate": "The cell has Hf₁₆S₃₂ and one adatom, in 14.53 × 14.53 Å at 60°, and is 18.4 Å high. The sheet is free-standing, with no atom held, and its unstrained r²SCAN+rVV10 lattice constant is 3.634 Å. The clean slab was relaxed in each semilocal method, also from one random shake, which found nothing lower by over 0.02 eV.", "method": {"r²SCAN+rVV10": "Plane-wave PAW in the DFT code, with a cutoff of 450 eV (the middle of a smooth one), 2 × 2 k-points centred on Γ, Gaussian smearing of 0.01 eV extrapolated to zero, and a dipole correction. Spin is collinear, with a free moment. Each site and saddle is converged to 0.03 eV/Å on DFT's own forces, and each saddle's DFT curvature along its path is negative or nearly zero, unless a doubt says otherwise. Forces had an SCF tolerance of 1e-6 eV an atom, which is looser than the default. Each energy had the default, and the program's search for lower electronic states.", "rev-vdW-DF2": "Converged in the same way at its own lattice constant (-0.1%), with a cutoff of 420 eV. Its points began at r²SCAN+rVV10's, and it had no search of its own for other sites or paths.", "PBEsol": "Converged in the same way at its own lattice constant (-1.0%), with a cutoff of 420 eV. Its points began at r²SCAN+rVV10's, and it had no search of its own for other sites or paths.", "HSE06+D3(BJ)": "Single points on r²SCAN+rVV10's structures, at 420 eV, with the search for lower electronic states. D3 has its published weights, under which its coefficients can jump along a path, so the barriers are HSE06's without it. Only each route's highest saddle was repeated.", "search": "The learned potential PET-MAD-S v1.6.0 and then PET-OMat-S v1.0.0, corrected to this case's 24 r²SCAN+rVV10 points, proposed the structures. From 8 unlike places it found 2 sites and traced 2 paths between sites. Exchange with the surface's atoms isn't covered. Every energy here is DFT's, but which sites a saddle joins, and the stability of each point in other directions, rest on that corrected potential.", "left_out": "The energies have no zero-point or thermal part, and no spin–orbit coupling. The cell is neutral, and the surface has no defects but those named."}, "known_errors": ["Against 87 measured barriers on flat faces, mostly of metals, r²SCAN+rVV10's median error is 26% (0.08 eV), more often too high than too low, which misses our mark of 20%. Between cases that share an adatom or a substrate and differ by over 0.1 eV, it has the right order in 169 of 186 pairs, with a mean error of 47% of the mean difference. The measurements have errors too, and those of different laboratories sometimes differ severalfold. Only 9 of them aren't on metals (Ge(001), Si(001), TiO2(110), graphene), and there the median error is 31% (0.09 eV), or 26% in PBEsol.", "Against 26 measured adsorption energies of metal atoms, nearly all on metals, r²SCAN+rVV10's median error is 26% (0.53 eV; always guessing the measured median gives 15%), and it binds too strongly in 21. That misses our mark of 10%.", "A harder search from other starts, begun on another potential, was made for 10 random cases of this sort. It changed 1 of 8 barriers by over 0.03 eV (+0.03 eV), and 1 more had a value in only one of the searches. Rearranged structures are only met by chance, and it met one over 0.1 eV below the usual search's lowest in none of those cases. In one its lowest site was 0.4 eV (15%) higher.", "In 5 random cases on sheets, a wider cell changed barriers by a mean of 0.01 eV (2% of their mean size) and at most 0.02 eV, and adsorption energies by a mean of 0.03 eV (1% of their mean size) and at most 0.08 eV. In 1 case the larger cell gave no barrier."], "meanings": "An adsorption energy is from the clean slab and the free atom, and is negative where the atom binds. A barrier for hopping is the highest saddle on the lowest route that was found from the adatom's lowest site to a copy of it, less that site's energy. A structure counts as rearranged, and not as a site, if an atom of the slab has left its place, or if the adatom lies over 2 Å below where it would touch the slab from above (by covalent radii).", "doubts": ["Some of these results are doubtful; see the notes after them."], "energies_eV": {"barrier for hopping, in the easiest direction": {"r²SCAN+rVV10": 1.061, "rev-vdW-DF2": 0.974, "PBEsol": 1.076, "HSE06": 1.111}, "adsorption energy": {"r²SCAN+rVV10": -4.857, "rev-vdW-DF2": -5.47, "PBEsol": -6.166, "HSE06+D3(BJ)": -5.151}}, "agreement_between_methods": ["The barrier for hopping spans 0.137 eV among these 4 methods, or 13% of their mean size.", "The adsorption energy spans 1.309 eV among these 4 methods, or 24% of their mean size.", "They agree on the sign of each energy that more than one of them gives."], "rates_per_second": {"about": "At 25, 100, 250 and 400 °C, for crossing one copy of that saddle from the site that its barrier counts from, by transition-state theory with no tunnelling or recrossing. Every method takes r²SCAN+rVV10's prefactors, which treat the adatom alone, on a held slab, as a quantum harmonic oscillator. The prefactors haven't been checked against measurements, and an error of 0.1 eV in a barrier changes a rate 49-fold at 25 °C and 5.6-fold at 400 °C.", "hopping, in the easiest direction": {"prefactor": "4.2e12, 4.2e12, 4.2e12, 4.2e12 (from vibrations of 5.2, 5.7 and 5.8 THz at the site, and 6.1 and 6.8 THz across the saddle)", "r²SCAN+rVV10": "4.9e-6, 2.0e-2, 2.5e2, 4.8e4", "rev-vdW-DF2": "1.4e-4, 2.9e-1, 1.7e3, 2.1e5", "PBEsol": "2.7e-6, 1.2e-2, 1.8e2, 3.7e4", "HSE06": "7.0e-7, 4.2e-3, 8.3e1, 2.0e4", "fastest_over_slowest": "2.1e2, 71, 21, 11"}}, "routes_in_r²SCAN+rVV10": {"barrier for hopping, in the easiest direction": "Routes of this height span the whole plane. On the corrected potential one of them has 2 moves, of 2.1 and 2.1 Å, and advances by (1.8, -3.2) Å."}, "sites_and_saddles_in_r²SCAN+rVV10": {"lowest site": {"place": "the site above a chalcogen of the lower plane", "nearest_neighbours_A": "1 S at 2.43, 2 S at 2.44, 2 Hf at 3.24, 1 Hf at 3.29", "height_over_the_clean_slab's_outermost_atom_A": 1.07, "most_displaced_atom_of_the_slab": "S, by 0.15 Å", "adatom's_Bader_charge_e": 1.46, "adatom's_Hirshfeld_moment_muB": 1.02, "cell's_moment_muB": 2.0, "highest_filled_and_lowest_empty_level_at_the_sampled_k_points_from_the_vacuum_eV": {"HSE06+D3(BJ)": [-4.58, -4.35]}, "atoms_around_the_adatom_A": "Zr 0.00 0.00 0.00; S 0.00 2.22 -1.00; S 1.91 -1.13 -1.00; S -1.91 -1.13 -1.00; Hf 1.80 1.03 -2.49; Hf -1.80 1.03 -2.49; Hf 0.00 -2.12 -2.52; S 0.00 -0.01 -3.94"}, "saddle of the hop": {"energy_over_the_lowest_site_eV": 1.061, "place": "0.9 Å from the site above Hf", "nearest_neighbours_A": "2 S at 2.39, 1 Hf at 2.79", "height_over_the_clean_slab's_outermost_atom_A": 1.01, "most_displaced_atom_of_the_slab": "S, by 0.32 Å", "adatom's_Bader_charge_e": 1.41, "adatom's_Hirshfeld_moment_muB": 0.34, "highest_filled_and_lowest_empty_level_at_the_sampled_k_points_from_the_vacuum_eV": {"HSE06+D3(BJ)": [-4.45, -4.27]}, "adatom's_rough_share_of_the_motion_along_the_path": 0.89, "atoms_around_the_adatom_A": "Zr 0.00 0.00 0.00; S -2.11 0.11 -1.11; S 2.11 0.11 -1.11; Hf 0.00 -0.85 -2.66; S 0.00 -2.71 -0.86; S 0.00 3.09 -0.86; Hf -1.81 2.24 -2.51; Hf 1.81 2.24 -2.51"}, "other site 1": {"energy_over_the_lowest_site_eV": 0.555, "place": "the site above Hf", "nearest_neighbours_A": "3 S at 2.44, 1 Hf at 2.77", "height_over_the_clean_slab's_outermost_atom_A": 1.16, "most_displaced_atom_of_the_slab": "Hf, by 0.18 Å", "adatom's_Bader_charge_e": 1.48, "adatom's_Hirshfeld_moment_muB": 0.16, "cell's_moment_muB": 0.5, "atoms_around_the_adatom_A": "Zr 0.00 0.00 0.00; S 0.00 -2.17 -1.12; S 1.87 1.08 -1.13; S -1.87 1.08 -1.13; Hf 0.00 -0.01 -2.77; S 3.61 -2.08 -1.15; S -3.61 -2.08 -1.15; S 0.00 4.17 -1.16"}}, "clean_surface": {"band_edges_on_a_Γ_centred_3x3_mesh_from_the_vacuum_eV": {"r²SCAN+rVV10": [-6.71, -5.08], "HSE06+D3(BJ)": [-7.02, -4.89]}, "the_same_at_the_k_points_of_the_adatom's_runs,_which_can_miss_the_edges": {"r²SCAN+rVV10": [-6.71, -5.08], "HSE06+D3(BJ)": [-7.02, -4.89]}}, "free_atom": {"moment_muB": {"r²SCAN+rVV10": 4.0, "rev-vdW-DF2": 2.0, "PBEsol": 4.0, "HSE06+D3(BJ)": 4.0}, "note": "Each is that method's lowest state, while the real atom has 2 unpaired electrons (by ASE's table)."}, "notes_on_the_results": {"doubts": ["In r²SCAN+rVV10 the lowest site, saddle of the hop and other site 1 have partly filled or nearly touching levels, so the energy and moment there may depend on the cell and the k-mesh, and no polaron was sought.", "In r²SCAN+rVV10 and HSE06+D3(BJ) the spin differs between a site and its saddle. The barrier assumes that it changes freely, and a crossing of the two states elsewhere on the path could lie higher."]}, "run_times": ["r²SCAN+rVV10 scan of a sheet's lattice constant in the DFT code (3 atoms): 15 s on 8 vCPUs (AMD EPYC).", "r²SCAN+rVV10 relaxation of a clean slab (48 atoms): 100 s on 16 vCPUs (AMD EPYC).", "search for sites and paths on the learned potential PET-MAD-S v1.6.0 (49 atoms): 81 s on 8 vCPUs (AMD EPYC).", "r²SCAN+rVV10 single points that steer the search in the DFT code, 3 runs (49 atoms): 13 to 19 s each on one H100.", "search for sites and paths on the learned potential PET-OMat-S v1.0.0, corrected to the DFT points so far, 2 runs (49 atoms): 108 to 147 s each on 8 vCPUs (AMD EPYC).", "r²SCAN+rVV10 points that settle a minimum, and its search for lower states, in the DFT code, 2 runs (49 atoms): 30 to 136 s each on one H100.", "r²SCAN+rVV10 points that settle a saddle, and its search for lower states, in the DFT code (49 atoms): 59 s on one H100.", "r²SCAN+rVV10 single point of a clean slab, with the search for lower states, in the DFT code (48 atoms): 96 s on 16 vCPUs (AMD EPYC).", "r²SCAN+rVV10 states of a free atom in the DFT code (1 atoms): 291 s on 8 vCPUs (AMD EPYC).", "r²SCAN+rVV10 single point of a clean slab, for its band edges, in the DFT code (48 atoms): 9 s on one H200.", "r²SCAN+rVV10 single points for the adatom's vibrations in the DFT code, 2 runs (49 atoms): 26 to 30 s each on one H100.", "rev-vdW-DF2 scan of a sheet's lattice constant in the DFT code (3 atoms): 22 s on 8 vCPUs (AMD EPYC).", "rev-vdW-DF2 relaxation of a clean slab, 2 runs (48 atoms): 21 to 74 s each on 16 vCPUs (AMD EPYC).", "rev-vdW-DF2 single point of a clean slab, with the search for lower states, in the DFT code (48 atoms): 48 s on 16 vCPUs (AMD EPYC).", "rev-vdW-DF2 states of a free atom in the DFT code (1 atoms): 60 s on 8 vCPUs (AMD EPYC).", "rev-vdW-DF2 points that settle a minimum, and its search for lower states, in the DFT code (49 atoms): 35 s on one H100.", "rev-vdW-DF2 points that settle a saddle, and its search for lower states, in the DFT code (49 atoms): 35 s on one H100.", "PBEsol scan of a sheet's lattice constant in the DFT code (3 atoms): 12 s on 8 vCPUs (AMD EPYC).", "PBEsol relaxation of a clean slab, 2 runs (48 atoms): 11 to 49 s each on 16 vCPUs (AMD EPYC).", "PBEsol single point of a clean slab, with the search for lower states, in the DFT code (48 atoms): 43 s on 16 vCPUs (AMD EPYC).", "PBEsol states of a free atom in the DFT code (1 atoms): 100 s on 8 vCPUs (AMD EPYC).", "PBEsol points that settle a minimum, and its search for lower states, in the DFT code (49 atoms): 49 s on one H100.", "PBEsol points that settle a saddle, and its search for lower states, in the DFT code (49 atoms): 48 s on one H100.", "HSE06+D3(BJ) single point of a clean slab, with the search for lower states, in the DFT code (48 atoms): 32 s on one H200.", "HSE06+D3(BJ) states of a free atom in the DFT code (1 atoms): 517 s on 8 vCPUs (AMD EPYC).", "HSE06+D3(BJ) single point of a clean slab, for its band edges, in the DFT code (48 atoms): 13 s on one H200.", "HSE06+D3(BJ) single points, with the search for lower states, in the DFT code (49 atoms): 100 s on one H100."]}